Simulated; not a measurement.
{"formula": "Ba3Y2O6", "space_group": "I4/mmm", "property": "doping limits", "method": {"name": "r²SCAN supercells of the charged native defects, at one k-point, corrected for their size, and set against HSE06's band edges", "program": "VASP 6.6.1, with our DFT code for the band edges and the permittivity, and pydefect 0.10.1 for the correction", "known_error": "Where two crystals' limits differed by 0.75 eV or more, the one with the lower value had reached the higher measured carrier density in 26 of 26 p-type pairs, mostly against three oxides, and 36 of 47 n-type ones, and in wide gaps the limits can be too hopeful by 0.7 eV or more."}, "notes": ["The limits are from vacancies of Ba, Y and O; interstitial Ba, Y and O; the antisites O on Ba, O on Y, Ba on O, Y on O, Y on Ba and Ba on Y. Net charges are in brackets, with any spin. With its electrons paired, each is taken at its usual charges, or, if it has none, at growing charges of both signs, up to one that is too great for it, and beyond 4 only as far as its ions' full charges lead. Unpaired electrons are tried where one of those states has a level for them. A listed state needn't be the defect's stable one anywhere in the gap, and at a high charge may include carriers that the host traps beside it. The supercell has 55 atoms, and its images lie 9.8 Å apart. There, at one mean-value k-point, away from Γ, VASP relaxed 66 defect structures with PBEsol, and then, with r²SCAN, each defect's best at each charge that it held. A relaxation stops, often at its first step in the second functional, once it is predicted to gain under 4 meV more in the first or 8 meV in the second, and that gain is counted. One that runs out of steps may have up to 50 meV left. The size correction (after Kumagai and Oba) uses a static permittivity of 21 to 59 by axis.", "A limit is the Fermi level at which the first of these native defects costs nothing, and says nothing of whether a dopant dissolves or is shallow.", "The remaining notes are on the crystal's structure and ground state.", "The gap in r²SCAN is typically 20 to 30% too narrow, by our tests."], "caution": "Some of these results are doubtful; see the notes after them.", "structure": {"cell": {"a": 4.374, "c": 21.475}, "sites": [["Ba", "2a", 0, 0, 0], ["Ba", "4e", 0, 0, 0.1828], ["Y", "4e", 0, 0, 0.3987], ["O", "4e", 0, 0, 0.3001], ["O", "8g", 0, 0.5, 0.0826]], "relaxed_in": "r²SCAN", "starting_structure": "a calculated one from the Materials Project"}, "values": {"host_band_gap_eV": 3.99, "p_type_limit_above_valence_band_eV": 0.8, "n_type_limit_below_conduction_band_eV": 0.35, "growth_for_these_limits": "the best for each doping"}, "ground_state": {"method": "r²SCAN", "program": "our DFT code", "energy_above_hull_meV_per_atom": 48, "magnetic_order": "none"}, "notes_on_the_results": {"notes": ["Aligned by the mean electrostatic potential, HSE06's valence-band top lies 0.74 eV below r²SCAN's, and its conduction-band bottom 0.34 eV above r²SCAN's, whose gap is 2.91 eV with the supercell's settings. The chemical potentials are bounded by the crystal's competing phases, calculated in our DFT code with r²SCAN at 0 K, and by O₂ at 1000 K and 1 bar, with free energies from CODATA and the NIST-JANAF tables. Any lower form of its own formula is ignored. These energies put the crystal 48 meV per atom above its competing phases of other formulas, so it is taken as level with them, which narrows the chemical potentials' range or fixes them.", "p-type limit: 0.80 eV, counted from the valence-band top into the gap. With the Fermi level there, Y on Ba (+) costs nothing. This is with chemical potentials, counted from the elements at 0 K, of −4.42 eV for Ba, −8.14 eV for Y and −1.10 eV for O, in equilibrium with O₂ gas at 1000 K and 1 bar, solid BaO from the Materials Project and solid BaY₂O₄ from the Materials Project.", "In that growth, with the Fermi level at the valence-band top, the formation energies, in the order in which the donors would pin it, are −0.80 eV for Y on Ba (+), −1.12 eV for the O vacancy (2+), −0.56 eV for interstitial Y (3+), −0.61 eV for Ba on O (4+), −0.17 eV for interstitial Ba (2+), 0.96 eV for Y on O (4+, spin 1/2), 1.73 eV for Ba on O (3+, spin 1/2), 3.85 eV for Y on O (3+), 1.76 eV for the O vacancy (+, spin 1/2), 4.74 eV for Ba on O (2+) and 4.85 eV for O on Y (+). For Y on O (5+) there is only a rough estimate from PBEsol, by which it would pin the Fermi level later. Y on Ba (+) has 6 O at 2.33 to 2.38 Å, where Ba had 8 O at 2.82 Å (of which 2 O are now 3.51 to 3.71 Å away), and lies 0.4 Å off the site.", "n-type limit: 0.35 eV, counted from the conduction-band bottom into the gap. With the Fermi level there, interstitial O (2−) costs nothing. This is with chemical potentials, counted from the elements at 0 K, of −0.06 eV for Ba, −1.60 eV for Y and −5.46 eV for O, in equilibrium with solid BaO from the Materials Project, solid BaY₂O₄ from the Materials Project and solid Ba₂O from our own calculations. The limit depends on how stable solid Ba₂O really is, for which only a predicted structure was used.", "In that growth, with the Fermi level at the conduction-band bottom, the formation energies, in the order in which the acceptors would pin it, are −0.70 eV for interstitial O (2−), 0.70 eV for the Ba vacancy (2−), 1.73 eV for O on Ba (4−), 4.55 eV for O on Ba (3−, spin 1/2), 2.47 eV for interstitial O (−, spin 1/2), 7.45 eV for O on Y (3−), 5.89 eV for O on Ba (2−), 10.15 eV for O on Y (2−, spin 1/2) and 12.38 eV for O on Y (−). For the Y vacancy (3−), a lower form of O on Ba (4−), a lower form of O on Y (−), O on Y (5−), a lower form of O on Y (2−, spin 1/2), Ba on O (2−) and Ba on Y (−) there is only a rough estimate from PBEsol, by which each would pin the Fermi level later. Interstitial O (2−) has 2 Y at 2.15 Å and 2 Ba at 2.71 to 2.86 Å.", "HSE06 often falls short in a gap this wide. DD-RSH-CAM, a hybrid whose exact exchange follows the crystal's screening in r²SCAN, puts the band edges 5.3 eV apart, by our DFT code and without spin–orbit coupling. In oxides that is often 0.5 eV or more too wide. With its edges in place of HSE06's, the same defects would give a p-type limit of 1.76 eV and an n-type limit of 0.74 eV. In our tests on four oxides and nitrides, published n-type limits lay within about 0.2 eV of DD-RSH-CAM's, and three p-type ones between the two hybrids'.", "O on Ba (2+), O on Ba (+), O on Y (3+) and O on Y (2+) are left out, since each doesn't hold that charge here, and takes electrons from the valence band or from distant atoms. Y on O (+), Ba on O (4−), Ba on O (3−) and Y on O (−) are left out, since each doesn't hold that charge here, and gives electrons to the conduction band or to distant atoms. Whether a defect holds a charge was tested only in PBEsol or r²SCAN, so a state that is left out might be held with the Fermi level between r²SCAN's band edge and HSE06's.", "The remaining notes are on the crystal's structure and ground state.", "Learned potentials relaxed some other structures of this formula and put them higher, and DFT didn't calculate them, so one may still be lower."]}, "run_times": {"this_property": ["Our DFT code, r²SCAN single point (11 atoms, 64 k-points): 3 s on 4 vCPUs (AMD EPYC 9R45).", "Our DFT code, HSE06 single point (11 atoms, 64 k-points): 11 min on 16 vCPUs (AMD EPYC).", "Our DFT code, r²SCAN single point with band energies (11 atoms, 147 k-points, bands at 4 k-points): 9 s on 4 vCPUs (AMD EPYC).", "Our DFT code, r²SCAN DFPT Γ-point phonons, permittivity and Born charges with their ground state (11 atoms, 72 k-points, further k-points of its own for the field's response): 20 s on 16 vCPUs (AMD EPYC).", "pydefect, finite-size charge corrections, 88 runs: 2 to 4 s each on 4 vCPUs, summing to 3.9 min.", "Our DFT code, r²SCAN DFPT permittivity and Born charges with their ground state (11 atoms, 72 k-points, further k-points of its own for the field's response): 8 s on 16 vCPUs (AMD EPYC).", "Our DFT code, RPA@r²SCAN dielectric matrix at one q-point with its ground state (11 atoms, 9 k-points, 857 empty bands, 150 eV screening cutoff): 18 s on 16 vCPUs (AMD EPYC).", "Our DFT code, DD-RSH-CAM single point (11 atoms, 64 k-points): 17 min on 16 vCPUs (AMD EPYC).", "Its runs, timed or not, include those on the perfect crystal, and any on an element, but not those behind its hull of competing phases."]}}